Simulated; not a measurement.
{"material": "amorphous Hf₀.₅Sc₀.₅O₁.₅N₀.₁₇ on monolayer MoTe₂", "family": "amorphous insulators on monolayer channels", "design": {"channel": "MoTe2", "host": "Hf", "guest": "Sc", "share": 0.5, "nitrogen": 0.1}, "what": "one periodic stack of amorphous Hf₀.₅Sc₀.₅O₁.₅N₀.₁₇ and monolayer MoTe₂, with two interfaces", "formula": "Hf27Mo12Sc27H8N9O85Te24", "method": "A stack is periodic, with one perfect trigonal prismatic sheet of 12 formula units between the two faces of a film of the insulator. The film was melted and quenched alone by the learned potential PET-MAD, with every mass set to 25 u, and four hydrogens on each face, which extra anions balance (two H₂O in an oxide). Restraints kept it within 21 Å, the anions apart, and each hydrogen on an anion near its face. That potential, with D3's dispersion, laid the sheet on the film and set the stack's height. Then r²SCAN+rVV10 relaxed its atoms for up to about eight steps at Γ, and r²SCAN at one other k-point lined up the sheet and the film's middle by the potentials at their atoms. The insulator's edges are medians over 6 cells of the glass alone, which PET-MAD quenched and r²SCAN relaxed. They are from PBE0 with 1/ε∞ of exact exchange, in one snapshot of PET-MAD's zero-point and 300 K vibrations. The sheet is cut from the 2H crystal, as r²SCAN+rVV10 relaxes that. Its edges are the free sheet's in HSE06, each moved as spin–orbit coupling moves r²SCAN's. The code is our DFT code, but for the crystal, the spin–orbit shifts and the glass's ε∞, which are VASP's.", "check_against_measurements": {"summary": "This method failed its check, against 20 barriers for holes by photoemission on MoS₂ and WS₂ of one or more layers. A change of insulator was 1.31 eV off (root mean square), where 0.5 was allowed and predicting no change gives 1.28. The values were 1.0 eV off, and the worst, one each of TiO₂ and ZnO, 2.5 eV. Three changes of channel on silica were 0.95 eV off, against 0.57. Six conduction edges by internal photoemission were from 0.4 eV too low to 1.4 eV too high. These figures are from before hydrogen was tethered to the anions in the melt. The channel's gap, which the barrier for electrons subtracts, is unchecked, as are the density, the permittivity and the bonds.", "properties": {}}, "caveats": ["The barriers rest on the dipoles of the film's faces, which the potential and the assumed amount of hydrogen set, and the standard errors leave that out. The potential feels no long-range field, and nothing keeps a film unpolarised. So a stack's barriers are for the film's middle, between faces whose own can differ by 2 eV. An insulator that is grown on a sheet may meet it quite differently, and its screening of the sheet's gap isn't included.", "A stack has a gap if r²SCAN gives it over 0.3 eV at its one k-point. The others are averaged in, and the mean is unsound if they are the majority.", "By our own rule, a cell is partly crystallised if its cations' strongest Bragg peak is over half a perfect crystal's. Glassy ones have 0.15 to 0.4 of it, and some lie between.", "The hybrid's gaps of these glasses can miss those of real films by about 2 eV either way. Silica's is 9.9 eV against a measured 8.9 (Afanas'ev and Stesmans, 2000).", "The quick quench leaves defects in some films, such as molecules of water, or silicon with under four anions."], "this_stack": {"electron_barrier_ev": 1.978, "hole_barrier_ev": 1.704, "r2scan_gap_at_one_k_point_ev": 1.521}, "mean_of_all_stacks": {"electron_barrier_ev": 1.89, "hole_barrier_ev": 1.794, "percent_with_a_gap": 100.0}, "partly_crystallised": false, "strongest_bragg_peak_of_the_cations": 0.278, "closest_pair_across_without_hydrogen": {"atoms": "Te–O", "angstrom": 3.2}, "hydrogens_on_no_anion": 0, "oxygens_with_two_or_more_hydrogens": 0, "quench_ps": 14.4, "structure_from_learned_potential": {"lattice_angstrom": [[12.271, 0.0, 0.0], [-6.135, 10.627, 0.0], [0.0, 0.0, 25.706]], "sites_fractional": [["Mo", 0.1605, 0.6558, 0.0716], ["Te", 0.8268, 0.3221, 0.0013], ["Te", 0.8272, 0.3215, 0.141], ["Mo", 0.328, 0.9888, 0.0711], ["Te", 0.9937, 0.6545, 0.0022], ["Te", 0.9937, 0.656, 0.1414], ["Mo", 0.163, 0.1556, 0.0702], ["Te", 0.8258, 0.8223, 0.002], ["Te", 0.8264, 0.8228, 0.1418], ["Mo", 0.3275, 0.4885, 0.0708], ["Te", 0.9936, 0.1548, 0.0013], ["Te", 0.9981, 0.1567, 0.1389], ["Mo", 0.4916, 0.8194, 0.0705], ["Te", 0.1604, 0.4894, 0.0012], ["Te", 0.1606, 0.489, 0.1405], ["Mo", 0.494, 0.3218, 0.0715], ["Te", 0.16, 0.9869, 0.0011], ["Te", 0.1611, 0.9888, 0.1406], ["Mo", 0.66, 0.6564, 0.072], ["Te", 0.3287, 0.3221, 0.0009], ["Te", 0.3276, 0.3219, 0.141], ["Mo", 0.8259, 0.9882, 0.0713], ["Te", 0.4942, 0.6545, 0.0009], ["Te", 0.4923, 0.6548, 0.1414], ["Mo", 0.6601, 0.1555, 0.0711], ["Te", 0.3259, 0.8211, 0.0011], ["Te", 0.3273, 0.8222, 0.1411], ["Mo", 0.8275, 0.4886, 0.072], ["Te", 0.4941, 0.1554, 0.0013], ["Te", 0.4941, 0.1557, 0.1413], ["Mo", 0.9925, 0.8219, 0.0715], ["Te", 0.661, 0.4894, 0.0024], ["Te", 0.6602, 0.4887, 0.1415], ["Mo", 0.9937, 0.3227, 0.0707], ["Te", 0.6599, 0.9881, 0.0013], ["Te", 0.6551, 0.9851, 0.1398], ["O", 0.9785, 0.9257, 0.5542], ["Sc", 0.6133, 0.976, 0.552], ["Hf", 0.5198, 0.7302, 0.3386], ["Sc", 0.5558, 0.5217, 0.605], ["Hf", 0.9466, 0.6803, 0.4331], ["Hf", 0.5393, 0.149, 0.7724], ["O", 0.9101, 0.9313, 0.6513], ["Hf", 0.186, 0.4434, 0.3426], ["O", 0.051, 0.0193, 0.3924], ["Sc", 0.6714, 0.3396, 0.4405], ["O", 0.4066, 0.2349, 0.5622], ["O", 0.2939, 0.5537, 0.4954], ["O", 0.2494, 0.7413, 0.4338], ["Sc", 0.316, 0.8435, 0.6045], ["O", 0.6605, 0.9876, 0.6401], ["O", 0.7532, 0.3517, 0.5174], ["O", 0.0329, 0.1931, 0.4694], ["Sc", 0.9339, 0.2803, 0.4036], ["O", 0.7883, 0.5951, 0.7741], ["O", 0.6456, 0.1076, 0.7279], ["O", 0.5857, 0.7984, 0.2698], ["O", 0.1698, 0.4149, 0.6848], ["O", 0.5241, 0.2162, 0.4821], ["N", 0.4541, 0.1676, 0.7029], ["Hf", 0.4693, 0.0185, 0.3436], ["Sc", 0.706, 0.9716, 0.2859], ["Hf", 0.6808, 0.0211, 0.434], ["O", 0.9872, 0.6175, 0.5068], ["O", 0.5447, 0.8821, 0.4857], ["O", 0.521, 0.2051, 0.3415], ["O", 0.6579, 0.8863, 0.3705], ["Sc", 0.7186, 0.2706, 0.3327], ["O", 0.5126, 0.0542, 0.5795], ["O", 0.3432, 0.6094, 0.3733], ["O", 0.9668, 0.5401, 0.8016], ["N", 0.5634, 0.6365, 0.4369], ["N", 0.943, 0.1724, 0.5769], ["Sc", 0.5884, 0.7803, 0.6209], ["O", 0.954, 0.7756, 0.9013], ["O", 0.8778, 0.0126, 0.3078], ["Sc", 0.6641, 0.7538, 0.5009], ["Hf", 0.3618, 0.8259, 0.7511], ["Hf", 0.664, 0.582, 0.3925], ["O", 0.8965, 0.725, 0.6867], ["O", 0.8359, 0.7449, 0.3967], ["O", 0.2194, 0.3677, 0.582], ["Hf", 0.5541, 0.0762, 0.6593], ["O", 0.7098, 0.2367, 0.8234], ["O", 0.7629, 0.8252, 0.7379], ["Sc", 0.758, 0.4261, 0.8012], ["O", 0.69, 0.6893, 0.6387], ["O", 0.4078, 0.9826, 0.7934], ["O", 0.6562, 0.4624, 0.6814], ["Sc", 0.0546, 0.3379, 0.6218], ["O", 0.4118, 0.3796, 0.6456], ["O", 0.2814, 0.9424, 0.3494], ["O", 0.7203, 0.7816, 0.8479], ["O", 0.142, 0.582, 0.319], ["Sc", 0.121, 0.5649, 0.4657], ["Hf", 0.4763, 0.3471, 0.7178], ["O", 0.763, 0.5265, 0.8694], ["O", 0.8554, 0.5636, 0.6045], ["O", 0.7787, 0.6976, 0.5385], ["N", 0.045, 0.4361, 0.5302], ["O", 0.731, 0.8989, 0.5682], ["Hf", 0.3561, 0.5194, 0.7091], ["O", 0.8145, 0.1334, 0.2369], ["Sc", 0.8591, 0.9371, 0.3815], ["O", 0.4543, 0.8043, 0.5832], ["O", 0.392, 0.2919, 0.2744], ["Hf", 0.8044, 0.4259, 0.6643], ["O", 0.5436, 0.3922, 0.4093], ["O", 0.7386, 0.232, 0.4101], ["N", 0.3816, 0.913, 0.6807], ["Sc", 0.7805, 0.5347, 0.5298], ["N", 0.186, 0.1461, 0.6702], ["O", 0.9921, 0.56, 0.6958], ["O", 0.5082, 0.0067, 0.4159], ["O", 0.7855, 0.0604, 0.8005], ["Sc", 0.9597, 0.2058, 0.291], ["O", 0.0627, 0.2501, 0.3561], ["O", 0.4163, 0.8325, 0.3283], ["O", 0.5272, 0.6409, 0.5573], ["O", 0.0518, 0.7734, 0.5907], ["O", 0.1225, 0.89, 0.7157], ["Sc", 0.2402, 0.7463, 0.356], ["Hf", 0.3539, 0.1989, 0.4843], ["O", 0.1413, 0.3577, 0.2672], ["Sc", 0.5795, 0.253, 0.5588], ["O", 0.9389, 0.1892, 0.6854], ["O", 0.5197, 0.8257, 0.7717], ["Hf", 0.8498, 0.0479, 0.6336], ["Sc", 0.9545, 0.5156, 0.3379], ["O", 0.1737, 0.7216, 0.7647], ["Sc", 0.3747, 0.8878, 0.4723], ["N", 0.3084, 0.3811, 0.3686], ["Sc", 0.3442, 0.6099, 0.5713], ["Hf", 0.1461, 0.9264, 0.5374], ["O", 0.0668, 0.7593, 0.3726], ["O", 0.2565, 0.8349, 0.5321], ["O", 0.2953, 0.16, 0.4008], ["Hf", 0.6901, 0.8808, 0.7939], ["O", 0.7675, 0.4528, 0.3472], ["N", 0.5774, 0.5928, 0.3269], ["Hf", 0.1186, 0.2368, 0.7284], ["N", 0.9141, 0.3341, 0.3277], ["Hf", 0.8335, 0.7139, 0.8433], ["O", 0.5282, 0.5465, 0.7333], ["O", 0.2071, 0.6449, 0.6045], ["Hf", 0.2644, 0.233, 0.6012], ["O", 0.1887, 0.1181, 0.5311], ["O", 0.2589, 0.9925, 0.6063], ["Sc", 0.8649, 0.2864, 0.543], ["Sc", 0.8408, 0.2119, 0.758], ["O", 0.1288, 0.4255, 0.4223], ["O", 0.3093, 0.3438, 0.7445], ["O", 0.3016, 0.3358, 0.4721], ["O", 0.678, 0.2599, 0.6291], ["Sc", 0.9735, 0.9264, 0.7264], ["Sc", 0.1488, 0.3525, 0.5076], ["Hf", 0.1651, 0.9508, 0.4031], ["O", 0.747, 0.1138, 0.5046], ["Sc", 0.9241, 0.0387, 0.5156], ["Sc", 0.1571, 0.2141, 0.4085], ["O", 0.6135, 0.4357, 0.561], ["O", 0.0293, 0.0802, 0.7647], ["Sc", 0.1011, 0.5155, 0.7443], ["O", 0.4299, 0.6172, 0.6452], ["Hf", 0.0102, 0.7057, 0.7435], ["O", 0.054, 0.848, 0.4664], ["Hf", 0.4193, 0.303, 0.3507], ["O", 0.9294, 0.3997, 0.616], ["O", 0.2972, 0.6168, 0.7469], ["O", 0.7648, 0.5349, 0.4509], ["O", 0.6385, 0.0831, 0.3094], ["O", 0.7893, 0.921, 0.4631], ["Hf", 0.377, 0.5128, 0.4328], ["Hf", 0.7131, 0.6459, 0.7141], ["Hf", 0.0302, 0.5872, 0.5798], ["O", 0.9668, 0.8154, 0.7923], ["O", 0.5649, 0.3289, 0.7837], ["O", 0.8461, 0.0979, 0.3977], ["O", 0.2837, 0.0081, 0.4702], ["Hf", 0.8882, 0.7771, 0.6048], ["O", 0.9816, 0.5302, 0.4139], ["O", 0.7954, 0.3544, 0.7357], ["O", 0.0301, 0.3332, 0.7689], ["Hf", 0.267, 0.0294, 0.6803], ["H", 0.1488, 0.4085, 0.2372], ["H", 0.8434, 0.1129, 0.2056], ["H", 0.3411, 0.3232, 0.2597], ["H", 0.5987, 0.5863, 0.2893], ["H", 0.0086, 0.5728, 0.8344], ["H", 0.7471, 0.5033, 0.9057], ["H", 0.0304, 0.8555, 0.8993], ["H", 0.7144, 0.191, 0.8529]]}, "structure_after_r2scan": {"lattice_angstrom": [[12.271, 0.0, 0.0], [-6.135, 10.627, 0.0], [0.0, 0.0, 25.706]], "sites_fractional": [["Mo", 0.1455, 0.6304, 0.0683], ["Te", 0.8115, 0.2923, 0.9972], ["Te", 0.8129, 0.2931, 0.1391], ["Mo", 0.3169, 0.9585, 0.0686], ["Te", 0.9786, 0.6258, 0.9977], ["Te", 0.9786, 0.626, 0.1392], ["Mo", 0.1487, 0.129, 0.0672], ["Te", 0.8104, 0.7911, 0.9981], ["Te", 0.812, 0.7929, 0.1397], ["Mo", 0.3165, 0.4584, 0.0678], ["Te", 0.9789, 0.1246, 0.9973], ["Te", 0.983, 0.1264, 0.1362], ["Mo", 0.4731, 0.786, 0.0682], ["Te", 0.146, 0.46, 0.9995], ["Te", 0.1456, 0.4593, 0.1356], ["Mo", 0.4749, 0.2878, 0.0687], ["Te", 0.1467, 0.9575, 0.9997], ["Te", 0.1464, 0.9589, 0.1368], ["Mo", 0.6447, 0.6298, 0.0693], ["Te", 0.3141, 0.2924, 0.9968], ["Te", 0.3123, 0.292, 0.1388], ["Mo", 0.8144, 0.9576, 0.0682], ["Te", 0.4794, 0.6251, 0.9973], ["Te", 0.4771, 0.6241, 0.1398], ["Mo", 0.6459, 0.1295, 0.0685], ["Te", 0.3118, 0.792, 0.9974], ["Te", 0.3121, 0.7917, 0.1395], ["Mo", 0.8166, 0.4588, 0.0685], ["Te", 0.4793, 0.1255, 0.9979], ["Te", 0.4795, 0.1255, 0.1397], ["Mo", 0.9745, 0.7887, 0.0683], ["Te", 0.6454, 0.4593, 0.0013], ["Te", 0.6457, 0.4586, 0.1374], ["Mo", 0.9748, 0.2893, 0.0675], ["Te", 0.6443, 0.958, 0.9998], ["Te", 0.6423, 0.9561, 0.1362], ["O", 0.9849, 0.9401, 0.5539], ["Sc", 0.6188, 0.9856, 0.552], ["Hf", 0.5201, 0.7249, 0.3429], ["Sc", 0.5573, 0.5282, 0.6061], ["Hf", 0.9478, 0.6883, 0.4353], ["Hf", 0.5464, 0.1602, 0.7739], ["O", 0.9173, 0.9419, 0.6516], ["Hf", 0.1782, 0.4429, 0.3422], ["O", 0.05, 0.021, 0.392], ["Sc", 0.6769, 0.3441, 0.4431], ["O", 0.4193, 0.2636, 0.5557], ["O", 0.2939, 0.5604, 0.4964], ["O", 0.2508, 0.7476, 0.4351], ["Sc", 0.3288, 0.8588, 0.6037], ["O", 0.6653, 0.9938, 0.6415], ["O", 0.7568, 0.3582, 0.5187], ["O", 0.0275, 0.1991, 0.4695], ["Sc", 0.9341, 0.2822, 0.4069], ["O", 0.7942, 0.6068, 0.7748], ["O", 0.6537, 0.1199, 0.7297], ["O", 0.5906, 0.7842, 0.2747], ["O", 0.1757, 0.425, 0.6859], ["O", 0.5308, 0.2127, 0.4838], ["N", 0.4641, 0.1792, 0.7038], ["Hf", 0.4688, 0.0249, 0.3413], ["Sc", 0.6984, 0.9643, 0.2881], ["Hf", 0.68, 0.0279, 0.433], ["O", 0.9942, 0.6275, 0.5094], ["O", 0.5445, 0.896, 0.4861], ["O", 0.5211, 0.2122, 0.3411], ["O", 0.6559, 0.8877, 0.3718], ["Sc", 0.7168, 0.2745, 0.3352], ["O", 0.5163, 0.0612, 0.582], ["O", 0.3385, 0.6125, 0.3724], ["O", 0.9736, 0.5535, 0.802], ["N", 0.5594, 0.6429, 0.4339], ["N", 0.944, 0.1797, 0.5796], ["Sc", 0.5972, 0.7895, 0.6204], ["O", 0.9695, 0.7912, 0.8996], ["O", 0.8709, 0.01, 0.3097], ["Sc", 0.6703, 0.757, 0.4998], ["Hf", 0.3685, 0.8385, 0.7513], ["Hf", 0.6612, 0.5753, 0.3964], ["O", 0.9043, 0.7373, 0.6872], ["O", 0.8286, 0.7429, 0.3987], ["O", 0.22, 0.3629, 0.5825], ["Hf", 0.5629, 0.0873, 0.6611], ["O", 0.7188, 0.2492, 0.8243], ["O", 0.7683, 0.837, 0.7376], ["Sc", 0.7642, 0.4379, 0.8016], ["O", 0.6969, 0.6979, 0.6381], ["O", 0.4121, 0.9944, 0.7936], ["O", 0.6635, 0.4725, 0.6832], ["Sc", 0.062, 0.345, 0.6229], ["O", 0.4168, 0.3819, 0.6461], ["O", 0.2806, 0.9399, 0.3483], ["O", 0.7294, 0.794, 0.8489], ["O", 0.1368, 0.5851, 0.3208], ["Sc", 0.1218, 0.5703, 0.4675], ["Hf", 0.4833, 0.3579, 0.7184], ["O", 0.7678, 0.537, 0.8701], ["O", 0.8682, 0.5791, 0.6069], ["O", 0.7894, 0.7081, 0.5378], ["N", 0.0487, 0.4426, 0.5331], ["O", 0.7351, 0.9068, 0.5672], ["Hf", 0.3623, 0.529, 0.7086], ["O", 0.8091, 0.1198, 0.2358], ["Sc", 0.8583, 0.9387, 0.3829], ["O", 0.4627, 0.8134, 0.5836], ["O", 0.3768, 0.2806, 0.2742], ["Hf", 0.8108, 0.4363, 0.6648], ["O", 0.5301, 0.3845, 0.4194], ["O", 0.739, 0.2333, 0.4123], ["N", 0.3856, 0.9255, 0.6806], ["Sc", 0.789, 0.5428, 0.5328], ["N", 0.1928, 0.1585, 0.6734], ["O", 0.0005, 0.5722, 0.6963], ["O", 0.5089, 0.0143, 0.4131], ["O", 0.7959, 0.0702, 0.8001], ["Sc", 0.9476, 0.2041, 0.2943], ["O", 0.0576, 0.252, 0.3572], ["O", 0.4254, 0.8374, 0.3286], ["O", 0.5342, 0.6488, 0.5557], ["O", 0.0652, 0.7917, 0.5915], ["O", 0.1289, 0.9014, 0.7161], ["Sc", 0.2469, 0.7483, 0.3565], ["Hf", 0.3688, 0.2152, 0.4777], ["O", 0.1271, 0.3528, 0.2676], ["Sc", 0.5815, 0.2597, 0.5599], ["O", 0.9461, 0.1978, 0.6879], ["O", 0.527, 0.8397, 0.7728], ["Hf", 0.8551, 0.0577, 0.6367], ["Sc", 0.9528, 0.5236, 0.3418], ["O", 0.1818, 0.7332, 0.7651], ["Sc", 0.3776, 0.9013, 0.4707], ["N", 0.3018, 0.3841, 0.3684], ["Sc", 0.3526, 0.622, 0.5709], ["Hf", 0.1531, 0.9428, 0.5355], ["O", 0.0623, 0.7591, 0.3736], ["O", 0.2682, 0.8578, 0.533], ["O", 0.2957, 0.1675, 0.3978], ["Hf", 0.697, 0.891, 0.7947], ["O", 0.7598, 0.4549, 0.3557], ["N", 0.5577, 0.5571, 0.3302], ["Hf", 0.1289, 0.2469, 0.7299], ["N", 0.9118, 0.3407, 0.3299], ["Hf", 0.8408, 0.7246, 0.8442], ["O", 0.536, 0.5601, 0.7319], ["O", 0.2186, 0.6604, 0.6033], ["Hf", 0.2708, 0.231, 0.5995], ["O", 0.2002, 0.1311, 0.5262], ["O", 0.2686, 0.0293, 0.6056], ["Sc", 0.8681, 0.2948, 0.5465], ["Sc", 0.8503, 0.2243, 0.7597], ["O", 0.1283, 0.4317, 0.4229], ["O", 0.3183, 0.358, 0.7468], ["O", 0.2976, 0.3426, 0.4702], ["O", 0.6887, 0.2683, 0.6291], ["Sc", 0.9812, 0.9383, 0.7276], ["Sc", 0.1498, 0.3542, 0.5088], ["Hf", 0.1683, 0.9574, 0.4017], ["O", 0.7574, 0.1192, 0.5049], ["Sc", 0.9142, 0.0453, 0.5162], ["Sc", 0.1561, 0.2164, 0.4084], ["O", 0.6303, 0.4457, 0.569], ["O", 0.0384, 0.0917, 0.7668], ["Sc", 0.1093, 0.5272, 0.7447], ["O", 0.4374, 0.6215, 0.6433], ["Hf", 0.0186, 0.7179, 0.7436], ["O", 0.0593, 0.8577, 0.4662], ["Hf", 0.4244, 0.3234, 0.3481], ["O", 0.9382, 0.4108, 0.6187], ["O", 0.307, 0.6307, 0.7452], ["O", 0.7646, 0.5399, 0.4546], ["O", 0.6432, 0.0893, 0.3109], ["O", 0.7877, 0.9241, 0.4625], ["Hf", 0.3709, 0.5172, 0.4331], ["Hf", 0.7213, 0.6578, 0.7139], ["Hf", 0.0394, 0.5985, 0.5822], ["O", 0.9722, 0.8251, 0.7924], ["O", 0.5714, 0.3397, 0.7846], ["O", 0.8451, 0.1005, 0.397], ["O", 0.2901, 0.0194, 0.4667], ["Hf", 0.8988, 0.7899, 0.6046], ["O", 0.9778, 0.5326, 0.4175], ["O", 0.8036, 0.3669, 0.7364], ["O", 0.038, 0.3471, 0.7704], ["Hf", 0.2735, 0.0428, 0.6816], ["H", 0.1326, 0.4007, 0.2368], ["H", 0.8475, 0.0924, 0.2099], ["H", 0.3206, 0.3016, 0.2565], ["H", 0.5821, 0.5597, 0.2922], ["H", 0.0165, 0.5862, 0.8347], ["H", 0.7406, 0.5087, 0.9053], ["H", 0.0524, 0.86, 0.8924], ["H", 0.7222, 0.2094, 0.856]]}, "definitions": "The barrier for holes is the channel's valence edge less the insulator's, and that for electrons is the insulator's conduction edge less the channel's. By our own rule, the glass's valence edge passes over one filled level for every 20 anions, which in oxides usually puts it 0.2 to 0.7 eV under the highest, and with nitrogen can put it further. Its conduction edge passes over up to as many empty levels that are spread over fewer than ten atoms.", "run_times": ["r²SCAN and HSE06 on the channel in our DFT code, 2 runs (3 to 12 atoms): 17 to 235 s each on 16 vCPUs (AMD EPYC, Intel Xeon).", "melt, quench and vibrations of the glass with PET-MAD, 6 runs (101 atoms): 1,598 to 2,360 s each on 4 vCPUs (AMD EPYC).", "r²SCAN relaxation of the glass in our DFT code, 6 runs (101 atoms): 128 to 354 s each on 16 vCPUs (AMD EPYC, Intel Xeon).", "levels of the glass in our DFT code, once with HSE06 and twice with dielectric-dependent PBE0, 6 runs (101 atoms): 364 to 923 s each on 16 vCPUs (AMD EPYC, Intel Xeon).", "melt and quench of the film with PET-MAD, 16 runs (156 atoms): 2,751 to 3,419 s each on 4 vCPUs (AMD EPYC).", "relaxation of the sheet on the film with PET-MAD and D3, 16 runs (192 atoms): 539 to 906 s each on 4 vCPUs (AMD EPYC).", "r²SCAN+rVV10 relaxation of the stack in our DFT code, 16 runs (192 atoms): 168 to 335 s each on 16 vCPUs (AMD EPYC, Intel Xeon)."]}